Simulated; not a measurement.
{"reaction": "Si(NMe2)3(StBu) → Si(NMe2)3 + StBu", "what": "Loss of StBu from (tert-butanethiolato)tris(dimethylamino)silane as a radical, in the gas", "ligands": {"NMe2": "dimethylamido", "StBu": "tert-butanethiolato"}, "about": "Each species is calculated as one uncharged molecule in vacuum, in its lowest form found, whatever its form in a real solid, liquid or vapour. Molecules are chosen to fill series, and some have never been made.", "series": ["Loss of StBu from M(NMe2)3(StBu) as a radical, in the gas", "Loss of X from Si(NMe2)3X as a radical, in the gas", "Loss of StBu from Si(StBu)Z3 as a radical, in the gas"], "method": {"program": "The DFT code, in Gaussian basis sets, with all electrons and scalar relativity (X2C).", "structures": "Shapes, conformers and spins were searched with the learned potential OrbMol-v2. The lowest few of each spin were then relaxed in PBE0-D3(BJ), which also gave the harmonic vibrations. That used x2c-TZVPPall on C and H, and the energies' basis on other atoms.", "energies": "Single points on those structures, each with a search for lower electronic states, in x2c-TZVPPall (quadruple zeta from K on) with added diffuse functions, and with no counterpoise correction. Open shells are unrestricted, and so is a singlet where that lowers it. Each species has the spin that is lowest in ωB97M-V, which is the main method. ωB97M(2) is a double hybrid.", "CCSD(T)": "On restricted Hartree–Fock orbitals, in x2c-TZVPPall, plus MP2's change on going to x2c-QZVPPall with added diffuse functions. Hf to Hg instead have cc-pwCVTZ-PP and cc-pwCVQZ-PP, with core potentials. The valence is correlated, with any shells just under it, and the rest is frozen. It isn't extrapolated to a complete basis.", "thermal_terms": "An ideal gas at 1 bar, of rigid rotors with PBE0-D3(BJ)'s unscaled harmonic vibrations. The entropy of modes under about 100 cm⁻¹ is damped by Grimme's formula. Only one conformer counts, so entropies and free energies of floppy molecules are rough. All the methods share these terms, and the spin–orbit shift.", "charges_and_bond_orders": "Intrinsic charges and spin populations come from the DFT code's own form of intrinsic atomic orbitals, and bond orders are Wiberg–Mayer indices in similar orbitals.", "spin_orbit_coupling": "Only degenerate radicals' first-order lowering is counted, from their PBE0 orbitals, or for a free atom from the DFT code's built-in PBE atom."}, "check_against_measurements": "This reaction counts as unchecked, as the check had too few cases like it. On 36 measured main-group bond enthalpies (nearly all to H, halogens or alkyls, and none of them to Ga or In), ωB97M-V is off by a mean of 10 kJ/mol (3.1%), and passes the marks that were set beforehand.", "check_of_the_search": "Of 139 random reactions that were searched again, with 2.5 times the effort and other random starts, 0 of 263 species and 2 of 32 saddles came out over 4 kJ/mol lower. The largest fall in a barrier was 41 kJ/mol (13%). The reaction enthalpies moved by a mean of 0.1 kJ/mol (0.04%). That leaves out 1 whose repeat hadn't ended.", "products_less_reactants": {"enthalpy_at_298_K_kJ_per_mol": {"ωB97M-V": 387.4, "PBE0-D3(BJ)": 365.9, "r²SCAN-D4": 353.0, "ωB97M(2)": 382.8, "CCSD(T)": 377.7}, "agreement": "The 5 values agree on its sign. They span 34 kJ/mol, or 9% of ωB97M-V's.", "its_parts_kJ_per_mol": {"ωB97M-V electronic energy": 399.9, "spin–orbit shift": -2.2, "PBE0-D3(BJ) zero-point energy": -13.6, "heating to 298 K": 3.4}, "PBE0-D3(BJ)_entropy_at_298_K_J_per_mol_K": 220, "ωB97M-V_Gibbs_energy_at_1_bar_kJ_per_mol": {"298 K": 322, "500 K": 277, "700 K": 233}, "D3(BJ)_dispersion's_part_of_PBE0's_value_kJ_per_mol": 34.2}, "the_broken_bond_in_PBE0-D3(BJ)": {"ligand": "StBu", "distances_Å": {"Si–S": 2.15}, "bond_order": 0.89, "relaxed_force_constant_N_per_m": 211, "ligand's_intrinsic_charge_e": -0.24, "ligand's_Bader_charge_e": -0.71, "electronic_energy_to_part_the_unrelaxed_fragments_kJ_per_mol": 389, "their_relaxation_afterwards_kJ_per_mol": {"the rest": -11, "the ligand": -1}}, "ceilings_on_the_rate": {"method": "A rough ceiling, as no path was searched: the equilibrium constant, times the rate at which the two products would rejoin if every collision of hard spheres 5 Å across did so, and at most kT/h. A barrier to rejoining, a change of spin or the need to line up makes the real rate lower, perhaps by powers of ten. It's the forward rate alone, in the high-pressure limit, so a small molecule at a reactor's pressure can be far slower, and a surface far faster. The rates aren't checked against measurements, and an error of 10 kJ/mol changes one 8-fold at 300 °C. The methods share their entropies, whose error can be tenfold too, and isn't in the spread.", "200 °C": {"log10_of_the_rate_per_s": {"ωB97M-V": -21.5, "PBE0-D3(BJ)": -19.2, "r²SCAN-D4": -17.7, "ωB97M(2)": -21.0, "CCSD(T)": -20.5}, "spread_across_methods_in_powers_of_ten": 3.8, "in_ωB97M-V": {"set_by": "the products' parting", "ΔH_kJ_per_mol": 386, "log10_of_the_prefactor_of_exp(−ΔH/RT)_per_s": 21.1}}, "300 °C": {"log10_of_the_rate_per_s": {"ωB97M-V": -14.1, "PBE0-D3(BJ)": -12.1, "r²SCAN-D4": -11.0, "ωB97M(2)": -13.7, "CCSD(T)": -13.2}, "spread_across_methods_in_powers_of_ten": 3.1, "in_ωB97M-V": {"set_by": "the products' parting", "ΔH_kJ_per_mol": 385, "log10_of_the_prefactor_of_exp(−ΔH/RT)_per_s": 21.0}}, "400 °C": {"log10_of_the_rate_per_s": {"ωB97M-V": -8.9, "PBE0-D3(BJ)": -7.2, "r²SCAN-D4": -6.2, "ωB97M(2)": -8.5, "CCSD(T)": -8.1}, "spread_across_methods_in_powers_of_ten": 2.7, "in_ωB97M-V": {"set_by": "the products' parting", "ΔH_kJ_per_mol": 384, "log10_of_the_prefactor_of_exp(−ΔH/RT)_per_s": 20.9}}}, "species": [{"species": "Si(NMe2)3(StBu)", "name": "(tert-butanethiolato)tris(dimethylamino)silane", "formula": "C10H27N3SSi", "spin": "singlet", "starts_relaxed": {"by the learned potential": 40, "by DFT, until clearly higher": 1}, "in_PBE0-D3(BJ)": {"bonds_to_the_centre": [{"ligand": "NMe2", "count": 3, "distances_Å": {"Si–N": 1.719}, "bond_order": 0.82, "relaxed_force_constant_N_per_m": 414, "ligand's_intrinsic_charge_e": -0.36}, {"ligand": "StBu", "count": 1, "distances_Å": {"Si–S": 2.15}, "bond_order": 0.89, "relaxed_force_constant_N_per_m": 211, "ligand's_intrinsic_charge_e": -0.24}], "angles_degrees": {"N–Si–N": [105, 111, 113], "N–Si–S": [100, 111, 118]}, "centre's_charge_e": {"intrinsic": 1.3, "Bader": 3.05}, "dipole_moment_D": 1.65, "highest_filled_level_eV": -5.97, "orbital_gap_eV": 5.7, "zero_point_energy_kJ_per_mol": 982.4, "entropy_at_298_K_J_per_mol_K": 620, "strongest_harmonic_infrared_bands_[cm⁻¹,km/mol]": [[642, 134], [1023, 366], [1330, 197], [2982, 424], [3017, 279]], "atoms_Å": "Si 0.000 0.000 0.000; C -1.803 1.608 1.301; N -1.264 0.282 1.131; C -2.054 -0.725 1.793; H -2.797 1.713 0.841; H -1.146 2.353 0.855; H -1.908 1.849 2.366; H -2.093 -0.542 2.874; H -1.626 -1.714 1.636; H -3.092 -0.735 1.428; C 0.093 -0.125 -2.809; N -0.630 -0.290 -1.576; C -1.903 -0.939 -1.760; H 0.293 -1.084 -3.306; H -0.481 0.489 -3.516; H 1.047 0.369 -2.636; H -1.793 -1.962 -2.147; H -2.448 -0.992 -0.819; H -2.522 -0.382 -2.476; C 0.733 2.474 -1.028; N 1.045 1.350 -0.181; C 2.140 1.625 0.716; H 1.566 2.706 -1.704; H 0.536 3.380 -0.437; H -0.150 2.271 -1.633; H 2.349 0.755 1.337; H 1.918 2.474 1.377; H 3.049 1.873 0.154; C 2.829 -3.539 0.594; C 2.038 -2.539 -0.240; C 2.994 -1.604 -0.961; C 1.143 -3.280 -1.219; S 1.011 -1.619 0.990; H 2.164 -4.207 1.143; H 3.457 -4.146 -0.065; H 3.474 -3.031 1.312; H 2.461 -0.853 -1.543; H 3.627 -2.178 -1.645; H 3.639 -1.085 -0.251; H 0.482 -3.968 -0.691; H 0.526 -2.589 -1.791; H 1.755 -3.858 -1.919"}}, {"species": "Si(NMe2)3", "name": "tris(dimethylamido)silicon", "formula": "C6H18N3Si", "spin": "doublet", "⟨S²⟩_in_ωB97M-V": 0.752, "starts_relaxed": {"by the learned potential": 32, "by DFT, until clearly higher": 1}, "in_PBE0-D3(BJ)": {"bonds_to_the_centre": [{"ligand": "NMe2", "count": 3, "distances_Å": {"Si–N": 1.728}, "bond_order": 0.89, "relaxed_force_constant_N_per_m": 370, "ligand's_intrinsic_charge_e": -0.33}], "angles_degrees": {"N–Si–N": [108, 110]}, "centre's_charge_e": {"intrinsic": 1.02, "Bader": 2.32}, "centre's_intrinsic_spin_population": 0.68, "dipole_moment_D": 0.96, "highest_filled_level_eV": -4.45, "orbital_gap_eV": 3.3, "zero_point_energy_kJ_per_mol": 650.1, "entropy_at_298_K_J_per_mol_K": 510, "strongest_harmonic_infrared_bands_[cm⁻¹,km/mol]": [[1016, 439], [1243, 182], [1325, 171], [2982, 630], [3016, 274]], "atoms_Å": "Si 0.000 0.000 0.000; C -2.294 -1.256 -1.024; N -1.234 -1.208 -0.052; C -1.082 -2.426 0.703; H -3.261 -1.434 -0.537; H -2.355 -0.309 -1.560; H -2.146 -2.060 -1.758; H -0.238 -2.343 1.391; H -0.901 -3.293 0.054; H -1.980 -2.638 1.297; C 0.064 0.941 -2.590; N -0.280 1.191 -1.214; C -0.769 2.521 -0.964; H -0.813 1.019 -3.247; H 0.477 -0.064 -2.700; H 0.816 1.653 -2.955; H -0.973 2.652 0.098; H -1.700 2.715 -1.516; H -0.042 3.284 -1.272; C 1.098 1.516 2.009; N -0.021 0.727 1.562; C -1.047 0.552 2.556; H 1.855 1.578 1.225; H 1.572 1.080 2.899; H 0.791 2.539 2.265; H -0.662 0.051 3.454; H -1.862 -0.047 2.151; H -1.459 1.520 2.874"}}, {"species": "StBu", "name": "tert-butanethiyl radical", "formula": "C4H9S", "smiles": "CC(C)(C)[S]", "spin": "doublet", "⟨S²⟩_in_ωB97M-V": 0.753}], "run_times": ["search over shapes, conformers and spins, with the learned potential OrbMol-v2, 3 runs (14 to 42 atoms): 17 to 311 s each on 4 vCPUs (AMD EPYC).", "PBE0-D3(BJ) relaxations and vibrations, in the DFT code, 2 runs (28 to 42 atoms): 95 to 328 s each on 16 vCPUs (AMD EPYC).", "single points in four functionals, with PBE0's charges and bond orders, in the DFT code, 2 runs (28 to 42 atoms): 55 to 407 s each on 16 vCPUs (AMD EPYC, Intel Xeon).", "PBE0-D3(BJ) relaxations and vibrations, in the DFT code (14 atoms): 130 s on 4 vCPUs (AMD EPYC).", "single points in four functionals, with PBE0's charges and bond orders, in the DFT code (14 atoms): 138 s on 4 vCPUs (AMD EPYC).", "CCSD(T) in a triple-zeta basis, and MP2 in a quadruple-zeta one, in the DFT code, 2 runs (28 to 42 atoms): 60 to 108 s each on one H200.", "CCSD(T) in a triple-zeta basis, and MP2 in a quadruple-zeta one, in the DFT code (14 atoms): 287 s on 16 vCPUs (AMD EPYC).", "PBE0-D3(BJ) single points of the two unrelaxed fragments, in the DFT code (28 atoms): 12 s on 16 vCPUs (AMD EPYC)."]}